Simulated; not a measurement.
{"formula": "BaMg2P2", "space_group": "P-3m1", "property": "point defect", "of": {"defect": "P vacancy"}, "method": {"name": "r²SCAN+rVV10 supercell at one k-point, searched from several starting structures in PBEsol, corrected for its size, and set against HSE06's band edges", "program": "VASP 6.6.1, with our DFT code for the band edges and the permittivity, and pydefect 0.10.1 for the correction", "known_error": "Seven anion vacancies' levels were 0.6 eV from measured ones on average; formation energies were 0.5 eV off for Schottky and Frenkel pairs, nearly all in halides, and a like calculation of neutral oxygen vacancies was 0.8 eV off."}, "notes": ["Charges from +3 to +1 were calculated, in a supercell of 50 atoms whose images lie 10.7 Å apart. There, at one mean-value k-point, away from Γ, VASP relaxed six defect structures with PBEsol, and then, with r²SCAN+rVV10, the best at each charge that the defect held. A relaxation stops, often at its first step in the second functional, once it is predicted to gain under 4 meV more in the first or 8 meV in the second, and that gain is counted. One that runs out of steps may have up to 50 meV left. The size correction (after Kumagai and Oba) uses a static permittivity of 13.3 to 15.6 by axis.", "The remaining notes are on the crystal's structure and ground state.", "The gap in r²SCAN+rVV10 is typically 20 to 30% too narrow, by our tests."], "caution": "Some of these results are doubtful; see the notes after them.", "values": {"host_band_gap_eV": 1.79, "stable_charges": [3, 2, 1, 0], "further_charges_may_be_stable": true, "transition_levels": [{"charges": "+3/+2", "above_valence_band_eV": 0.03, "below_conduction_band_eV": 1.76}, {"charges": "+2/+1", "above_valence_band_eV": 0.62, "below_conduction_band_eV": 1.17}, {"charges": "+1/0", "above_valence_band_eV": 1.76, "below_conduction_band_eV": 0.03, "kind": "shallow donor"}], "formation_energy_with_fermi_level_at_valence_band_top_eV": {"+3": -0.96, "+2": -0.94, "+1": -0.32, "0": 1.44}, "formation_energy_with_fermi_level_in_mid_gap_eV": 0.58, "growth_for_these_energies": {"favours_the_defect": "most", "chemical_potentials_from_elements_at_0_K_eV": {"P": -2.59}, "in_equilibrium_with": ["solid Ba₂MgP₂ from our own calculations", "solid Ba₂Mg₁₇ from the Materials Project"]}, "opposite_growth": {"chemical_potentials_from_elements_at_0_K_eV": {"P": -0.19}, "in_equilibrium_with": ["solid BaP₃ from the Materials Project", "solid MgP₄ from the Materials Project"], "adds_to_formation_energy_eV": 2.4}, "unpaired_electrons": {"+3": 0, "+2": 1, "+1": 0}, "capture_of_a_carrier": {"charge_before": 2, "captures": "electron", "zero_phonon_line_eV": 1.17, "relaxation_energy_eV": 0.39, "mean_phonon_energy_meV": 27, "huang_rhys_factor": 14.8, "classical_barrier_to_nonradiative_capture_eV": 0.39, "emission_peak_if_radiative_eV": 0.78, "emission_width_at_300_K_eV": 0.35}}, "structure": {"cell": {"a": 4.354, "c": 7.581}, "sites": [["Ba", "1a", 0, 0, 0], ["Mg", "2d", "1/3", "2/3", 0.3772], ["P", "2d", "1/3", "2/3", 0.7231]], "relaxed_in": "r²SCAN+rVV10", "starting_structure": "a calculated one from the Materials Project"}, "ground_state": {"method": "r²SCAN+rVV10", "program": "our DFT code", "energy_above_hull_meV_per_atom": 0, "magnetic_order": "none"}, "notes_on_the_results": {"notes": ["Aligned by the mean electrostatic potential, HSE06's valence-band top lies 0.28 eV below r²SCAN+rVV10's, and its conduction-band bottom 0.11 eV above r²SCAN+rVV10's, whose gap is 1.40 eV with the supercell's settings. Unless it is said below, a deep level stays put while those edges move, so its depth changes by that edge's shift.", "The level (+1/0) is shallow: no supercell had that charge, and a hydrogen-like model with a calculated band mass of 0.41 free-electron masses binds it by roughly 0.028 eV.", "At a charge of +3, its 4 nearest Mg (at first 2.63 Å away) move by 0.2 to 0.6 Å outwards. At a charge of +2, with one unpaired electron and 52% of the atoms' spin on three Ba, three P and one Mg, its 4 nearest Mg (at first 2.63 Å away) move by up to 0.3 Å outwards. At a charge of +1, its 4 nearest Mg (at first 2.63 Å away) move about 0.05 Å outwards.", "At a charge of +2 the defect can capture an electron from the conduction-band bottom, which frees 1.17 eV. The atoms then move, by 2.3 amu^½ Å in mass-weighted distance, and give 0.39 eV to phonons, so the emission peaks at 0.78 eV. Of that relaxation, 0.14 eV is the correction for the cell's size, mostly for the ions' polarisation beyond it. The motion and its forces are only those within the cell. By the forces that set off that motion, the phonons' mean energy is 27 meV, and so the Huang–Rhys factor is 15. That makes the band 0.24 eV wide at half its height in the cold, and 0.35 eV at 300 K. The two states' parabolas cross 0.39 eV up, which is the classical barrier to capture without light. Any error in HSE06's gap passes into these energies. Stiff modes rule the phonons' mean energy, so the Huang–Rhys factor is a lower bound. In our tests in GaN, this method's emission peaks were 0.15 to 0.9 eV too low.", "No run was made at a charge of 0, so a deeper state there isn't ruled out. No run was made at a negative charge, since the search stops where PBEsol shows no level of the defect's own for more electrons, so such a state isn't ruled out. That near the valence-band top, and at so high a charge, (+3/+2) may not lie in the gap at all, given the error of the correction for the cell's size. No search was made for a distortion that traps its electron on the host's atoms, and one so light is taken to stay free.", "With the Fermi level less than 0.47 eV above the valence-band top its energy is below zero, so it would form until it had pushed the Fermi level back.", "The level (+3/+2) lies inside r²SCAN's own valence band, and would leave the gap if it moved with that edge to HSE06's."]}, "run_times": {"this_property": ["Our DFT code, r²SCAN single point, 2 runs (5 atoms): 5 s (81 k-points) and 7 s (375 k-points) on 4 vCPUs (AMD EPYC).", "Our DFT code, r²SCAN single point with band energies, 4 runs (5 atoms): from 4 s (81 k-points, bands at 12 k-points) to 7 s (81 k-points, bands at 68 k-points) on 4 vCPUs (AMD EPYC), summing to 23 s.", "Our DFT code, HSE06 single point (5 atoms, 144 k-points): 18 s on 16 vCPUs (AMD EPYC).", "Our DFT code, r²SCAN DFPT Γ-point phonons, permittivity and Born charges with their ground state (5 atoms, 144 k-points, further k-points of its own for the field's response): 20 s on 16 vCPUs (AMD EPYC).", "pydefect, finite-size charge corrections, 11 runs: 2 to 3 s each on 4 vCPUs, summing to 27 s.", "Its runs, timed or not, include those on the perfect crystal, and any on an element, but not those behind its hull of competing phases."]}}